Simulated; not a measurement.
{"formula": "Li8CeO6", "space_group": "R-3", "property": "Seebeck coefficient against doping and temperature", "of": {"carriers": "holes"}, "method": {"name": "Boltzmann equation at a constant relaxation time, on r²SCAN's bands with spin–orbit coupling", "program": "The DFT code and BoltzTraP2 26.3.1", "known_error": "In our only tests with gaps over 1 eV in r²SCAN, on three oxides and TiCoSb, whose gaps reach 2.2 eV, it fell short of all 14 measured coefficients, typically by a third."}, "notes": ["BoltzTraP2 interpolated the bands from 140 k-points that symmetry leaves distinct, and misses further points near the edges by about 1 meV.", "Each mass is that of one parabolic band with as many holes and the same conductivity or Seebeck coefficient.", "The values without an axis are for grains of all orientations side by side.", "While one sign of carrier conducts, the coefficient depends on how the relaxation time changes with energy, and not on its length. The second set of values has scattering in proportion to the density of states, which in doped crystals missed measurements by more, nearly always falling short, and sometimes had the wrong sign.", "Doping only moves the Fermi level in the static crystal's bands, which is crude at 10²¹ per cm³. Phonon drag and polarons are left out, and whether the crystal can be so doped or so heated isn't calculated.", "The remaining notes are on the crystal's structure and ground state.", "The gap in r²SCAN is typically 20 to 30% too narrow, by our tests."], "caution": "Some of these results are doubtful; see the notes after them.", "structure": {"cell": {"a": 5.584, "c": 16.079}, "sites": [["Li", "6c", 0, 0, 0.3573], ["Li", "18f", 0.0195, 0.3109, 0.2093], ["Ce", "3a", 0, 0, 0], ["O", "18f", 0.0059, 0.3562, 0.7526]], "relaxed_in": "r²SCAN", "starting_structure": "a calculated one from the Materials Project"}, "values": {"net_doping_per_cm3": [1e+18, 1e+19, 1e+20, 1e+21], "seebeck_coefficient_microvolt_per_K": {"300 K": [748, 550, 352, 159], "600 K": [809, 611, 412, 214], "900 K": [843, 645, 446, 248]}, "seebeck_coefficient_with_scattering_by_density_of_states_microvolt_per_K": {"300 K": [698, 500, 303, 114], "600 K": [778, 580, 381, 186], "900 K": [820, 622, 423, 226]}, "seebeck_coefficient_by_axis_microvolt_per_K": {"a": {"300 K": [751, 553, 355, 164], "600 K": [814, 615, 417, 219], "900 K": [846, 648, 450, 251]}, "c": {"300 K": [743, 544, 346, 152], "600 K": [800, 602, 403, 205], "900 K": [836, 638, 439, 241]}}, "conductivity_over_relaxation_time_1e18_per_ohm_m_s": {"300 K": [0.0084, 0.084, 0.83, 7.3], "600 K": [0.0049, 0.049, 0.49, 4.5], "900 K": [0.0034, 0.034, 0.33, 3.1]}, "conductivity_over_relaxation_time_by_axis_1e18_per_ohm_m_s": {"a": {"300 K": [0.008, 0.08, 0.79, 7.0], "600 K": [0.0049, 0.048, 0.48, 4.4], "900 K": [0.0034, 0.034, 0.33, 3.1]}, "c": {"300 K": [0.0093, 0.093, 0.91, 8.0], "600 K": [0.0051, 0.051, 0.51, 4.6], "900 K": [0.0034, 0.034, 0.33, 3.1]}}, "fermi_level_below_the_valence_band_top_eV": {"300 K": [-0.17, -0.11, -0.05, 0.02], "600 K": [-0.4, -0.28, -0.16, -0.04], "900 K": [-0.65, -0.47, -0.29, -0.1]}, "conductivity_mass_in_electron_masses": {"300 K": [3.4, 3.4, 3.4, 3.8], "600 K": [5.7, 5.7, 5.8, 6.3], "900 K": [8.4, 8.4, 8.4, 9.0]}, "seebeck_mass_in_electron_masses": {"300 K": [7.2, 7.2, 7.1, 6.7], "600 K": [5.8, 5.8, 5.7, 5.4], "900 K": [5.0, 5.0, 5.0, 4.8]}, "highest_power_factor_over_relaxation_time_1e10_W_per_m_K2_s": {"300 K": 19, "600 K": 21, "900 K": 19}, "doping_at_that_power_factor_per_cm3": {"300 K": 8e+20, "600 K": 1e+21, "900 K": 1e+21}, "seebeck_coefficient_at_that_power_factor_microvolt_per_K": {"300 K": 181, "600 K": 214, "900 K": 248}, "gap_of_these_bands_eV": 2.77}, "ground_state": {"method": "r²SCAN", "program": "dft", "energy_above_hull_meV_per_atom": 16, "magnetic_order": "none"}, "notes_on_the_results": {"notes": ["The bands have a gap of 2.77 eV, against a gap of 2.84 eV without spin–orbit coupling. r²SCAN puts empty f bands too low and filled ones too high, so these results would be unreliable if the narrow f bands of Ce lay near a band edge, which this calculation doesn't tell.", "Within 0.3 eV of their top, the valence bands have maxima at the zone-boundary point k = (0.5, 0, 0.5) (3 valleys), at a point near k = (0.61, −0.29, 0.39) (6 valleys, 0.19 eV lower) and at a point near k = (0.27, −0.12, 1.46) (one valley, 0.19 eV lower). Here k is in the reciprocal axes of the conventional cell. Valleys with a barrier of under 15 meV between them count as one.", "The highest power factor is sought among the dopings of 10¹⁷ to 10²¹ per cm³ that give the coefficient the carriers' own sign, and leave the Fermi level within 0.5 eV of the gap. At 600 and 900 K it is still rising at one of those limits."]}, "run_times": {"this_property": ["r²SCAN+SOC single point with band energies, 2 runs (15 atoms, 4×4×4 k-mesh): 11 s (bands at 56 k-points) and 19 s (bands at 124 k-points) on 16 vCPUs (AMD EPYC).", "BoltzTraP2, band interpolation and Boltzmann transport (15 atoms, 17 bands, 140 irreducible k-points): 8 s on 4 vCPUs (Intel Xeon).", "BoltzTraP2, band interpolation and search for valleys (15 atoms, 17 bands, 140 irreducible k-points): 2 s on 4 vCPUs (Intel Xeon).", "Together these used 8.7 vCPU-minutes."]}}